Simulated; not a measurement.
{"formula": "AgC2N3", "space_group": "P3_121", "property": "electronic permittivity and Born charges", "method": {"name": "HSE06 perturbation theory, with the ions held, on the structure from r²SCAN+rVV10", "program": "dft", "known_error": "In our tests of HSE06 on 19 crystals without moments, the electronic permittivity was typically 2% from the measured one, and at worst 35% too low."}, "notes": ["The indices and the reflectance, at normal incidence, hold well below the gap and above the vibrations, and the polarisability is by Clausius and Mossotti's relation. A single permittivity is a mean over directions, and the single index and the reflectance follow from the mean electronic permittivity. The principal indices are listed lowest first, and the birefringence is their spread.", "Tensors have x along a and y in the plane of a and b, and a Born tensor is that of the atom at its site's listed position, with a row for each direction of the field. An element's sites are numbered in the structure's order.", "The structure's stability wasn't tested in HSE06.", "The remaining notes are on the crystal's structure and ground state.", "The gap in r²SCAN+rVV10 is typically 20 to 30% too narrow, by our tests."], "values": {"electronic_permittivity": 3.61, "refractive_index": 1.9, "principal_refractive_indices": [1.677, 1.677, 2.281], "birefringence": 0.604, "reflectance_below_the_gap": 0.096, "electronic_polarisability_Å3_per_formula_unit": 8.89, "electronic_permittivity_tensor": [[2.81, 0, 0], [0, 2.81, 0], [0, 0, 5.2]], "born_charges_e": [{"site": "Ag", "mean": 1.18, "tensor": [[0.92, 0, 0], [0, 0.94, -0.26], [0, -0.16, 1.67]]}, {"site": "C", "mean": 1.53, "tensor": [[0.4, -0.03, -0.13], [0, 0.72, 0.57], [-0.1, 1.4, 3.47]]}, {"site": "N1", "mean": -1.75, "tensor": [[-0.75, 0, 0], [0, -0.47, 0.26], [0, 0.75, -4.03]]}, {"site": "N2", "mean": -1.24, "tensor": [[-0.67, 0.01, 0.05], [-0.01, -0.77, -0.04], [-0.01, -0.35, -2.28]]}]}, "structure": {"cell": {"a": 3.415, "c": 23.801}, "sites": [["Ag", "3a", 0.3314, 0, "1/3"], ["C", "6c", 0.0746, 0.4921, 0.214], ["N", "3b", 0.2867, 0, "5/6"], ["N", "6c", 0.1433, 0.6336, 0.2598]], "relaxed_in": "r²SCAN+rVV10", "starting_structure": "a calculated one from the Materials Project"}, "ground_state": {"method": "r²SCAN+rVV10", "program": "dft", "energy_above_hull_meV_per_atom": 411, "magnetic_order": "none"}, "run_times": {"this_property": ["HSE06 single point (18 atoms, 25 k-points): 15 s on 16 vCPUs (AMD EPYC).", "HSE06 DFPT permittivity and Born charges with their ground state (18 atoms, 25 k-points): 2.1 min on 16 vCPUs (AMD EPYC).", "Together these used 37 vCPU-minutes."]}}